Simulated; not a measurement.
{"formula": "K2Ti6O13", "space_group": "C2/m", "property": "band gap", "method": {"name": "HSE06, without phonons or spin–orbit coupling, but for the values that name the coupling", "program": "dft"}, "notes": ["HSE06's band edges were sought on its k-mesh, at points where the ground state's bands lie at or near their edges, and where its own levels pointed to a narrower gap. So a place that symmetry doesn't fix is usually taken from those bands, and is only rough.", "Coordinates of k are in the reciprocal axes of the conventional cell."], "values": {"band_gap_eV": 4.5, "gap_type": "indirect", "valence_top_at": "zone-boundary point k = (0.5, 0.5, −0.5)", "conduction_bottom_at": "Γ", "least_direct_gap_eV": 4.56, "least_direct_gap_at": "near k = (1, 0.38, 0)", "band_gap_with_spin_orbit_eV": 4.5}, "measured": ["Measured: band gap 3.5 eV (powder)."], "structure": {"cell": {"a": 15.625, "b": 3.787, "c": 9.138, "beta": 99.81}, "sites": [["K", "4i", 0.4545, 0, 0.2448], ["Ti", "4i", 0.1146, 0, 0.0965], ["Ti", "4i", 0.1709, 0, 0.4376], ["Ti", "4i", 0.2319, 0, 0.7761], ["O", "2a", 0, 0, 0], ["O", "4i", 0.0779, 0, 0.2908], ["O", "4i", 0.1346, 0, 0.6159], ["O", "4i", 0.1669, 0, 0.9157], ["O", "4i", 0.2392, 0, 0.2406], ["O", "4i", 0.2965, 0, 0.5716], ["O", "4i", 0.3581, 0, 0.887]], "relaxed_in": "r²SCAN", "starting_structure": "a measured one from the Crystallography Open Database"}, "ground_state": {"method": "r²SCAN", "program": "dft", "energy_above_hull_meV_per_atom": 0, "band_gap_eV": 3.29, "magnetic_order": "none"}, "notes_on_the_results": {"notes": ["Spin–orbit coupling doesn't change the gap in r²SCAN on this structure, and so is taken not to change HSE06's."], "on_the_method": {"known_error": "In our tests on 35 oxides of early transition metals to which it gave over 4 eV, HSE06's gap was always wider than the measured one, mostly an edge of absorption, by 1.0 eV on average."}}, "run_times": {"this_property": ["HSE06 single point with band energies (21 atoms, 25 k-points, bands at 8 k-points): 28 s on 16 vCPUs (Intel Xeon).", "r²SCAN+SOC single point with band energies (21 atoms, 36 k-points, with a search for the band edges over many further k-points): 18 s on 16 vCPUs (AMD EPYC).", "Together these used 12 vCPU-minutes.", "Of these, the runs added for a study of the band edges with spin–orbit coupling (methods run: r²SCAN+SOC) used 4.8 vCPU-minutes.", "A calculation may also rest on runs that weren't added for it."]}}